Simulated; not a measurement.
{"formula": "Ba4Pd2PtO10", "space_group": "P2_1/c", "property": "band gap", "method": {"name": "HSE06, without phonons or spin–orbit coupling, but for the values that name the coupling", "program": "dft", "known_error": "We have no test on such crystals, and in our tests on nine compounds of Pd, Pt or Ir without moments, none an oxide, fluoride or chloride, HSE06 missed the measured gap by 0.3 eV on average, either way."}, "notes": ["The change that spin–orbit coupling makes to the gap is from HSE06 made self-consistent with it.", "Coordinates of k are in the reciprocal axes of the conventional cell."], "values": {"band_gap_eV": 2.34, "gap_type": "direct", "valence_top_at": "zone-boundary point k = (0.5, 0, 0)", "conduction_bottom_at": "zone-boundary point k = (0.5, 0, 0)", "least_direct_gap_eV": 2.34, "band_gap_with_spin_orbit_eV": 2.27, "least_direct_gap_with_spin_orbit_eV": 2.27}, "structure": {"cell": {"a": 7.246, "b": 13.456, "c": 5.733, "beta": 111.71}, "sites": [["Ba", "4e", 0.0725, 0.1405, 0.5221], ["Ba", "4e", 0.4731, 0.1106, 0.2267], ["Pd", "4e", 0.2599, 0.6547, 0.6522], ["Pt", "2a", 0, 0, 0], ["O", "4e", 0.0576, 0.1484, 0.0034], ["O", "4e", 0.2165, 0.5485, 0.3835], ["O", "4e", 0.2172, 0.5298, 0.8347], ["O", "4e", 0.2523, 0.7234, 0.9592], ["O", "4e", 0.4478, 0.1517, 0.7163]], "relaxed_in": "r²SCAN", "starting_structure": "a guess, made by putting other elements into another crystal's structure, and relaxing or resizing it with learned potentials"}, "ground_state": {"method": "r²SCAN", "program": "dft", "energy_above_hull_meV_per_atom": 11, "band_gap_eV": 1.16, "band_gap_with_spin_orbit_eV": 1.09, "magnetic_order": "none"}, "notes_on_the_results": {"notes": ["The remaining notes are on the crystal's structure and ground state.", "The crystal's relaxation began in space group Pc with 34 atoms in the primitive cell, and ended within 0.03 Å of the higher symmetry of space group P2_1/c."]}, "run_times": {"this_property": ["HSE06 single point with band energies (34 atoms, 40 k-points, bands at 5 k-points): 60 s on 32 vCPUs (AMD EPYC).", "HSE06 single point with band energies (34 atoms, 10 k-points, bands at 2 k-points): 31 s on 16 vCPUs (AMD EPYC).", "HSE06+SOC single point with band energies (34 atoms, 10 k-points, bands at 2 k-points): 3.3 min on 32 vCPUs (AMD EPYC).", "Together these used 2.4 vCPU-hours."]}}